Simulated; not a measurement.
{"formula": "Zr5O2N5", "space_group": "Cm", "property": "relaxed structure and formation energy", "method": {"name": "r²SCAN", "program": "dft", "known_error": "On compounds other than oxides and halides in our tests, it missed measured formation enthalpies by 0.06 eV per atom and volumes by 1.6% on average. Its competing phases and elements may have used any of our builds. Put on one zero, their energies agreed within 0.13 meV per atom in nine of ten, but about one magnetic run in fifty ended in another state."}, "notes": ["A learned potential took the relaxation's first steps, and DFT finished it. No distortion of lower symmetry was looked for, except any that an order of spins or orbitals brings, so the crystal may be unstable against one.", "The hull is built from a list of measured and predicted phases of these elements, in the same method. Most of those were relaxed by a learned potential and then loosely by DFT, which in a few left the potential's cell as it was.", "In our tests the cohesive energies of 22 transition metals missed by 0.4 eV per atom on average, and a compound carries its elements' errors in proportion.", "The states at the Fermi level are averaged over about 0.1 eV.", "A label such as Zr1 counts that element's sites, in the structure's order.", "The formation energy is relative to ω-Zr (lower in r²SCAN than its usual form), O₂ molecules and N₂ molecules.", "The relaxed crystal is itself among the listed phases, one from the Materials Project."], "values": {"formation_energy_eV_per_atom": -2.265, "energy_above_hull_meV_per_atom": 64, "cohesive_energy_eV_per_atom": 7.1, "band_gap_eV": 0.0, "states_at_fermi_level_per_eV_per_atom": 0.09, "unenhanced_sommerfeld_coefficient_mJ_per_K2_per_mol_of_atoms": 0.21, "density_g_per_cm3": 6.45, "volume_Å3_per_atom": 11.97, "magnetic_order": "none", "dimensions_of_bonding": 3, "is_polar": true, "nearest_neighbours_Å": {"Zr–N": 2.06, "Zr–O": 2.12}, "neighbours": {"Zr1": "3 O (2 at 2.21 and 1 at 2.49 Å) and 5 N (2 at 2.29, 2 at 2.33 and 1 at 2.84 Å)", "Zr2": "2 O at 2.22 Å and 6 N (5 at 2.29 to 2.44 and 1 at 3.03 Å)", "Zr3, Zr4 and Zr8": "5 N at 2.18 to 2.23 Å and 1 O at 2.17 to 2.20 Å", "Zr5": "3 N (1 at 2.06 and 2 at 2.17 Å) and 3 O (1 at 2.20 and 2 at 2.26 Å) [ZrN₃O₃ octahedron, angles 78 to 99°]", "Zr6": "2 O at 2.12 and 2.14 Å and 4 N (2 at 2.21 and 2 at 2.22 Å) [ZrO₂N₄ octahedron, angles 82 to 98°]", "Zr7": "6 N at 2.13 to 2.32 Å [ZrN₆ octahedron, angles 85 to 98°]", "Zr9": "2 O at 2.24 Å and 5 N (2 at 2.26, 2 at 2.37 and 1 at 2.38 Å) [1 more N at 3.17 Å]", "Zr10": "6 N (5 at 2.15 to 2.51 and 1 at 2.93 Å) and 2 O at 2.39 Å", "O1, O2 and O3": "4 Zr at 2.12 to 2.24 Å", "O4": "5 Zr (2 at 2.26, 2 at 2.39 and 1 at 2.49 Å)", "N1, N2, N4, N5, N7 and N10": "5 Zr at 2.21 to 2.44 Å", "N3": "4 Zr (1 at 2.06, 1 at 2.13 and 2 at 2.15 Å)", "N6": "5 Zr (2 at 2.17, 2 at 2.29 and 1 at 2.51 Å)", "N8": "6 Zr (4 at 2.18, 1 at 2.93 and 1 at 3.03 Å)", "N9": "5 Zr (2 at 2.18, 2 at 2.19 and 1 at 2.84 Å)"}, "shortest_distances_of_other_pairs_Å": {"Zr–Zr": 3.08}, "lowest_mixture_of_other_formulas": [{"formula": "Zr2ON2", "space_group": "P1", "share_of_atoms": 0.833, "formation_energy_eV_per_atom": -2.404, "structure_is_from": "the Materials Project"}, {"formula": "ZrN", "space_group": "P6_3/mmc", "share_of_atoms": 0.167, "formation_energy_eV_per_atom": -1.953, "structure_is_from": "our own calculations"}], "energy_above_that_mixture_meV_per_atom": 64}, "structure": {"cell": {"a": 10.487, "b": 3.098, "c": 18.397, "beta": 105.9}, "sites": [["Zr", "2a", 0, 0, 0], ["Zr", "2a", 0.0016, 0, 0.5051], ["Zr", "2a", 0.1839, 0, 0.3896], ["Zr", "2a", 0.1929, 0, 0.8907], ["Zr", "2a", 0.2908, 0, 0.1031], ["Zr", "2a", 0.3009, 0, 0.601], ["Zr", "2a", 0.4065, 0, 0.3099], ["Zr", "2a", 0.4172, 0, 0.8124], ["Zr", "2a", 0.5989, 0, 0.6952], ["Zr", "2a", 0.6076, 0, 0.2023], ["O", "2a", 0.2577, 0, 0.7082], ["O", "2a", 0.3457, 0, 0.4954], ["O", "2a", 0.3485, 0, 0.9968], ["O", "2a", 0.9543, 0, 0.1258], ["N", "2a", 0.0359, 0, 0.2778], ["N", "2a", 0.0423, 0, 0.7785], ["N", "2a", 0.2522, 0, 0.2068], ["N", "2a", 0.5679, 0, 0.9239], ["N", "2a", 0.564, 0, 0.4263], ["N", "2a", 0.6401, 0, 0.0723], ["N", "2a", 0.6436, 0, 0.5753], ["N", "2a", 0.7985, 0, 0.3521], ["N", "2a", 0.8111, 0, 0.8558], ["N", "2a", 0.9571, 0, 0.6283]], "relaxed_in": "r²SCAN", "before_relaxation": {"source": "a calculated one from the Materials Project", "space_group": "Cm", "cell": {"a": 10.575, "b": 3.119, "c": 18.536, "beta": 105.84}, "sites": [["Zr", "2a", 0, 0, 0], ["Zr", "2a", 0.0019, 0, 0.5033], ["Zr", "2a", 0.1876, 0, 0.3893], ["Zr", "2a", 0.1911, 0, 0.8901], ["Zr", "2a", 0.2909, 0, 0.1027], ["Zr", "2a", 0.3004, 0, 0.6004], ["Zr", "2a", 0.4106, 0, 0.31], ["Zr", "2a", 0.4157, 0, 0.812], ["Zr", "2a", 0.5975, 0, 0.6948], ["Zr", "2a", 0.609, 0, 0.2011], ["O", "2a", 0.2563, 0, 0.7077], ["O", "2a", 0.347, 0, 0.495], ["O", "2a", 0.3477, 0, 0.9959], ["O", "2a", 0.9562, 0, 0.1243], ["N", "2a", 0.0393, 0, 0.2766], ["N", "2a", 0.0397, 0, 0.7774], ["N", "2a", 0.2551, 0, 0.2072], ["N", "2a", 0.5671, 0, 0.9242], ["N", "2a", 0.5681, 0, 0.4263], ["N", "2a", 0.6404, 0, 0.0722], ["N", "2a", 0.6428, 0, 0.5743], ["N", "2a", 0.8055, 0, 0.3543], ["N", "2a", 0.8085, 0, 0.8546], ["N", "2a", 0.9564, 0, 0.6278]]}}, "notes_on_the_results": {"notes": ["Through its 0 to 3 O and 3 to 6 N, each Zr shares faces with 0 to 2 Zr, edges with 6 to 10 Zr, and corners with 4 to 8 Zr.", "Another structure of this formula, one from the Materials Project in space group C2/m, lies 7 meV per atom below the crystal. That structure has a formation energy of −2.272 eV per atom and 12.0 Å³ per atom, and is listed with 12 atoms in its primitive cell. On its own mesh of k-points, that structure's gap is zero in r²SCAN.", "The ZrN in the mixture lies 16 meV per atom below a measured form, which is in space group Fm-3m (COD 1538058).", "No lower state came from starting with parallel spins."]}, "run_times": {"relaxation_and_ground_state": ["The learned potential PET-MAD, first guess at the structure, which DFT may not use (24 atoms): 15 s on 4 vCPUs (Intel Xeon).", "r²SCAN single point, 5 runs (24 atoms): from 11 s (144 k-points, light settings) to 42 s (400 k-points) on 16 vCPUs, summing to 1.7 min.", "r²SCAN relaxation (24 atoms, 144 k-points, 7 steps): 32 s on 16 vCPUs (AMD EPYC).", "r²SCAN single point with band energies (24 atoms, 216 k-points, bands at 261 k-points): 61 s on 16 vCPUs (AMD EPYC).", "Together these used 54 vCPU-minutes."]}}